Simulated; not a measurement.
{"formula": "CsSbSe2", "space_group": "P2_1/c", "property": "relaxed structure and ground state", "method": {"name": "PBE+D3", "program": "dft", "in_general": "The crystal is relaxed with density functional theory in a plane-wave PAW code, using PBE+D3, with spin. That is PBE, a GGA functional, with the D3(BJ) correction for dispersion forces. DFT starts from a learned potential's guess (PET-MAD or PET-OMat) where that lies near the starting structure, and from the starting structure too where the guess goes far. A few collinear magnetic orders are tried wherever a moment survives, and the relaxation keeps the starting symmetry unless such an order lowers it. All this is at 0 K, for perfectly ordered crystals, without zero-point energy, spin–orbit coupling or a Hubbard U."}, "structure": {"cell": {"a": 7.614, "b": 10.114, "c": 7.482, "beta": 102.59}, "sites": [["Cs", "4e", 0.161, 0.5602, 0.2867], ["Sb", "4e", 0.4143, 0.1691, 0.3681], ["Se", "4e", 0.1747, 0.2489, 0.543], ["Se", "4e", 0.3287, 0.5751, 0.7939]], "relaxed_in": "PBE+D3", "starting_structure": "a measured one from the Crystallography Open Database", "before_relaxation": {"space_group": "P2_1/c", "cell": {"a": 15.47, "b": 10.161, "c": 7.422, "beta": 102.07}, "sites": [["Cs", "4e", 0.1638, 0.061, 0.2057], ["Cs", "4e", 0.3268, 0.5705, 0.2808], ["Sb", "4e", 0.0443, 0.6689, 0.1373], ["Sb", "4e", 0.4498, 0.1643, 0.3532], ["Se", "4e", 0.0854, 0.0627, 0.7108], ["Se", "4e", 0.1523, 0.7426, 0.9416], ["Se", "4e", 0.3315, 0.2482, 0.0303], ["Se", "4e", 0.4061, 0.5771, 0.8084]]}}, "values": {"volume_Å3_per_atom": 35.15, "density_g_per_cm3": 4.87, "formation_energy_eV_per_atom": -0.706, "band_gap_eV": 1.18, "least_direct_gap_eV": 1.45, "magnetic_order": "none"}, "measured": ["Measured at an unlisted temperature: a = 15.470 Å, b = 10.161 Å, c = 7.422 Å and β = 77.93° (Doklady Akademii Nauk SSSR 252, 872, 1980; COD 1540205). The relaxed volume is 1.4% smaller. The relaxed crystal is more symmetric than the measured one: its cell's shape differs by strains of up to 1.3%, and its atoms are displaced by up to 0.19 Å. The measured crystal has twice as many atoms in its primitive cell."], "notes_on_the_results": {"notes": ["Relaxed CsSbSe₂: space group P2_1/c, 16 atoms in the primitive cell, 35.15 Å³ per atom, 4.87 g/cm³", "The crystal began in space group P2_1/c with 32 atoms in the primitive cell, and ended within 0.03 Å of this higher symmetry.", "Neighbours: Cs has 9 Se at 3.63 to 4.28 Å and 1 Sb at 3.83 Å. Sb has 4 Se at 2.58 to 3.00 Å [SbSe₄, with angles of 87 to 178°]. Se1 has 2 Sb at 2.60 and 2.83 Å (98° apart) and 4 Cs (1 at 3.63, 1 at 3.65 and 2 at 3.68 Å). Se2 has 2 Sb at 2.58 and 3.00 Å (92° apart) and 5 Cs at 3.73 to 4.28 Å.", "DFT ends in this structure both from the starting structure and from a learned potential's guess.", "Formation energy: −0.706 eV per atom, from bcc Cs (space group Im-3m), rhombohedral Sb (space group R-3m) and trigonal Se (space group P3_121).", "Magnetism: no moments survive from a start with parallel spins.", "Band gap (PBE+D3): 1.18 eV, indirect, from a point near k = (0, 0, 0.38) to the zone-boundary point k = (0.5, 0, 0). The least direct gap is 1.45 eV, at the zone-boundary point k = (0.5, 0, 0). Here k is in the reciprocal axes of the conventional cell."]}, "run_times": {"this_calculation": ["The learned potential PET-MAD, first guess at the structure, which DFT may not use (32 atoms): 12 s on 4 vCPUs (AMD EPYC).", "PBE+D3 single point, 2 runs (32 atoms, 12 k-points, spin-polarised): 32 to 36 s each on 16 vCPUs (Intel Xeon).", "PBE+D3 single point (16 atoms, 16 k-points, spin-polarised): 11 s on 4 vCPUs (AMD EPYC).", "PBE+D3 relaxation, 5 runs: from 11 s (32 atoms, 12 k-points, 2 steps) to 33 s (32 atoms, 36 k-points, 5 steps) on 16 vCPUs, summing to 95 s.", "PBE+D3 relaxation (16 atoms, 16 k-points, 7 steps): 21 s on 4 vCPUs (AMD EPYC).", "PBE+D3 single point with band energies (16 atoms, 16 k-points, bands at 71 k-points): 22 s on 16 vCPUs (Intel Xeon).", "PBE+D3 single point with band energies (16 atoms, 16 k-points, bands at 28 k-points): 16 s on 4 vCPUs (AMD EPYC).", "s-dftd3, D3 dispersion energies at several volumes (16 atoms): 1 s on 4 vCPUs (AMD EPYC).", "Together these used 53 vCPU-minutes."]}}